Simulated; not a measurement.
{"formula": "RbPuO4", "space_group": "P2_1/c", "property": "relaxed structure and formation energy", "method": {"name": "r²SCAN", "program": "dft", "known_error": "On compounds of Pa to Cm in our tests, with or without rVV10, it missed over 50 measured formation enthalpies by 0.07 to 0.08 eV per atom and 147 volumes by 2.2% on average."}, "notes": ["A learned potential took the relaxation's first steps, and DFT finished it. No distortion of lower symmetry was looked for, except any that an order of spins or orbitals brings, so the crystal may be unstable against one.", "The values with spin–orbit coupling rest on a further run, with no atom moved and the spins started along c. All the others leave it out. With Pa to Cm we haven't tested the coupling's effect on the formation energy against measurement, and it can differ much between functionals and between programs.", "The hull is built from a list of measured and predicted phases of these elements, in the same method. Most of those were relaxed by a learned potential and then loosely by DFT, which in a few left the potential's cell as it was.", "In our tests the cohesive energies of Th to Cm missed by up to 1 eV per atom.", "The density takes Pu's mass number as 244.", "A label such as Pu1 counts that element's sites, in the structure's order.", "The formation energy is relative to bcc Rb, distorted δ-Pu (not its usual form, antiferromagnetic in r²SCAN, unlike the real metal) and O₂ molecules.", "A partly filled 5f shell has several states in r²SCAN, and a calculation can end in one that is up to 0.1 eV per atom above the lowest, with another gap and another ranking of the magnetic orders.", "The moments on plutonium are the spins alone, without the orbital moment, which opposes the spin and is usually as large or larger. The real moments on plutonium, and their order, may be quite different, or they may vanish.", "Plutonium has no stable isotope, so this crystal is radioactive.", "With spin–orbit coupling a gap in r²SCAN is usually too narrow, so it needn't be nearer the real one than the gap without.", "r²SCAN can choose the wrong magnetic order, or give one to a crystal that really has none."], "values": {"formation_energy_eV_per_atom": -2.411, "energy_above_hull_meV_per_atom": 0, "cohesive_energy_eV_per_atom": 4.97, "band_gap_eV": 1.8, "gap_is_direct": true, "least_direct_gap_eV": 1.8, "density_g_per_cm3": 6.42, "volume_Å3_per_atom": 16.96, "magnetic_order": "ferrimagnetic", "kind_of_order_is_decided_in_this_method": true, "net_moment_μB_per_formula_unit": 0.0, "formation_energy_with_spin_orbit_eV_per_atom": -2.49, "band_gap_with_spin_orbit_eV": 0.99, "dimensions_of_bonding": 3, "is_polar": false, "nearest_neighbours_Å": {"Pu–O": 1.8, "Rb–O": 2.86}, "neighbours": {"Rb": "10 O at 2.86 to 3.51 Å [1 more O at 3.83 Å]", "Pu1 and Pu2": "6 O (4 at 1.80 to 1.95 and 2 at 2.32 to 2.34 Å) [PuO₆ octahedron, uneven bonds]", "O1": "2 Pu at 1.94 and 2.32 Å (148° apart) and 2 Rb at 3.00 and 3.51 Å", "O2": "2 Pu at 1.95 and 2.34 Å (143° apart) and 2 Rb at 3.00 and 3.19 Å", "O3 and O4": "1 Pu at 1.80 Å and 3 Rb at 2.86 to 3.18 Å"}, "shortest_distances_of_other_pairs_Å": {"Rb–Pu": 3.92}, "lowest_mixture_of_other_formulas": [{"formula": "Rb2Pu2O7", "space_group": "P-1", "share_of_atoms": 0.917, "formation_energy_eV_per_atom": -2.613, "structure_is_by_analogy": true}, {"formula": "O2", "space_group": "C2/m", "share_of_atoms": 0.083, "formation_energy_eV_per_atom": -0.028, "structure_is_from": "the Materials Project"}], "energy_above_that_mixture_meV_per_atom": -14}, "structure": {"cell": {"a": 6.111, "b": 8.124, "c": 8.203, "beta": 91.11}, "sites": [["Rb", "4e", 0.4839, 0.2035, 0.2467], ["Pu", "2a", 0, 0, 0], ["Pu", "2c", 0, 0, 0.5], ["O", "4e", 0.0917, 0.5193, 0.2273], ["O", "4e", 0.1107, 0.2249, 0.0038], ["O", "4e", 0.2723, 0.5714, 0.5517], ["O", "4e", 0.2734, 0.5543, 0.9407]], "relaxed_in": "r²SCAN", "before_relaxation": {"source": "a guess, made by putting other elements into another crystal's structure, and relaxing or resizing it with learned potentials", "space_group": "P2_1/c", "cell": {"a": 6.216, "b": 8.099, "c": 8.156, "beta": 90.91}, "sites": [["Rb", "4e", 0.4838, 0.2028, 0.2432], ["Pu", "2a", 0, 0, 0], ["Pu", "2c", 0, 0, 0.5], ["O", "4e", 0.0967, 0.5194, 0.2279], ["O", "4e", 0.1123, 0.2255, 0.0056], ["O", "4e", 0.2674, 0.5767, 0.5551], ["O", "4e", 0.2692, 0.5552, 0.9339]]}}, "notes_on_the_results": {"notes": ["Through its 6 O, each Pu shares corners with 4 Pu (Pu–O–Pu 143 to 148°). That count leaves out Rb.", "Another structure of this formula, one from Alexandria in space group C2/c, lies 18 meV per atom above the crystal.", "The relaxed crystal is itself among the listed phases, one built by analogy with a form of BaNpO₄.", "Its opposed Pu moments are equal, as in an antiferromagnet, and it counts as ferrimagnetic only because no symmetry relates their sites.", "The band gap is direct, at the zone-boundary point k = (0.5, 0, 0). Both edges of the gap belong to the spin of the negative moments. r²SCAN puts the filled 5f levels of plutonium too high and the empty ones too low, so the real gap may be much wider than r²SCAN's, as it was by 1.5 to 2 eV in our tests of three dioxides. Here k is in the reciprocal axes of the conventional cell."]}, "run_times": {"relaxation_and_ground_state": ["The learned potential PET-OMat, first guess at the structure, which DFT may not use (24 atoms): 10 s on 4 vCPUs (AMD EPYC).", "r²SCAN single point, 5 runs (24 atoms, 24 k-points): from 58 s (light settings) to 2.0 min (spin-polarised) on 4 vCPUs (Intel Xeon), summing to 7.3 min.", "r²SCAN single point, 44 runs (spin-polarised): from 14 s (24 atoms, 24 k-points, light settings) to 4.0 min (48 atoms, 16 k-points, light settings) on 16 vCPUs, summing to 71 min.", "r²SCAN relaxation (24 atoms, 24 k-points, spin-polarised, 7 steps): 3.7 min on 16 vCPUs (Intel Xeon).", "r²SCAN single point with band energies, 3 runs (24 atoms, spin-polarised): from 31 s (16 k-points, bands at 13 k-points) to 4.0 min (120 k-points, bands at 47 k-points) on 16 vCPUs (Intel Xeon), summing to 6.3 min.", "r²SCAN+SOC single point with band energies, 2 runs (24 atoms, 16 k-points): 5.2 min (bands at 13 k-points) and 40 min (with a search for the band edges over many further k-points) on 16 vCPUs (Intel Xeon).", "Together these used 34 vCPU-hours."]}}